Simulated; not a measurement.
{"material": "amorphous SiO₂/largely crystalline HfO₂ with an oxide layer of 75% Sr and 25% Ti", "family": "dipole layers between amorphous silica and largely crystalline hafnia", "design": {"dopant": "Ti", "codopant": "Sr", "share": 75}, "added_cations_1e14_per_cm2": {"Sr": 5.44, "Ti": 1.81}, "method": "Learned potentials made this structure. NEP89 quenched the two films, and PET-MAD relaxed them, and then, with every mass set to 25 u, melted the middle of the stack at 5000 K, held it at 3200 K for 4.5 ps, cooled it to 1400 K in 9 ps and then to 100 K, and relaxed it. r²SCAN at 500 eV (PAW, Γ point, dipole correction) then relaxed it for up to 12 steps, towards 0.12 eV/Å. Atoms tagged 0 stayed where the potentials put them, and those tagged 2 moved as one body. The undoped stacks' and crystalline oxides' values were calculated beforehand in the DFT code, with the same PAW files. A threshold shift is the vacuum step of a blank, which is the same stack with a layer of HfO₂, less this stack's.", "check_against_measurements": "This method missed its check: for six elements, differences between mean shifts were 0.32 V off, where 0.25 was allowed and predicting no change gives 0.44. That supports a large change's direction, and not its size. The other quantities are unchecked. Measured with Sr alone, in other stacks: the most negative of five caps of unknown dose (Kirsch et al., Applied Physics Letters, 2008), whose shifts were 0.25 to 0.6 V in size (Sivasubramani et al., VLSI Symposium 2007). Measured with Ti alone, in other stacks: about +0.25 V for 1 nm of its oxide (Maeng et al., Applied Physics Letters 96, 082905, 2010).", "limits": "There is no silicon channel, gate metal or fixed charge, and the layer was put at the interface by hand. The potentials have no explicit long-range electrostatics. PET-MAD's energies favour large dipoles more than r²SCAN's do, so it probably exaggerates differences between layers. The slab's free faces can set its gap. The melt's height is fixed by an assumed volume for each oxide, which the added thickness mostly repeats.", "note": "This is one small glass. Its step scatters from glass to glass by 0.6 to 1.2 V, depending on the layer, so only the mean of many is a prediction. A state's shares are as the DFT code divides it among the atoms, and another division would give other shares.", "zero_of_the_shifts": "The blank only adds HfO₂ to HfO₂, which should shift nothing, yet its vacuum step lies 0.26 ± 0.05 V from that of the stack with no layer, for an unknown cause. So the zero of these shifts is unsure by about that much, and those from the blank were mostly more negative than the measured ones.", "threshold_shift_of_all_cells_V": {"mean": -0.927, "standard_error": 0.08, "cells": 128, "mean_from_the_stack_with_no_layer": -0.662}, "r2SCAN": {"vacuum_step_hafnia_less_silica_eV": -0.572, "slab_gap_eV": 3.7, "highest_filled_state_shares": {"Si": 0.0, "O": 0.95, "Hf": 0.05, "Ti": 0.0, "Sr": 0.0}, "lowest_empty_state_shares": {"Si": 0.01, "O": 0.2, "Hf": 0.04, "Ti": 0.75, "Sr": 0.01}, "threshold_shift_V": -1.345, "largest_force_left_eV_per_angstrom": 0.074, "dopants": {"Sr": {"effective_coordination_number": 4.96, "oxygen_bond_angstrom": 2.532, "share_of_its_oxygens_on_Si": 0.53, "share_of_its_oxygens_on_Hf": 0.5}, "Ti": {"effective_coordination_number": 4.14, "oxygen_bond_angstrom": 1.855, "share_of_its_oxygens_on_Si": 0.44, "share_of_its_oxygens_on_Hf": 0.44}}, "Si_O_Si_bridges": 41, "oxygens_on_one_Si": 14, "O_O_bonds": 0}, "structure_from_the_learned_potentials": {"cell_angstrom": [10.5, 10.5, 29.0], "elements": "Si Si O O Si O Si O O O O O Si O O O Si O O O O Si O O Si O O O O O Si O O O O O O Si O O Si O O O Si O O O O O O Si O Si O O O Si O Si Si O Si Si Si Si Si O Si O Si O O O O Hf O Hf O O Hf O O Hf Hf Hf O Hf Hf O Hf O O O O O O O O Hf Hf O O O Hf Hf O Hf O O O O O Hf O O Hf Hf O O O Hf O O O O O Hf O O O Hf Hf O O O O Hf Hf Hf O O O O O O Ti O Sr Sr Sr Sr Ti O O O Sr O O O Sr O", "tags": "111011001010100101001111001110011000111011100111001000000111101000000110222122221111121121111222212122212212221121122211112111211122212211212121111111111111111111", "positions_angstrom": [[8.933, 8.836, 11.187], [8.732, 3.88, 12.39], [9.427, 7.785, 9.966], [8.092, 8.083, 7.715], [0.287, 3.096, 8.995], [9.655, 8.274, 12.499], [3.524, 4.917, 7.74], [3.116, 3.634, 6.796], [2.338, 8.702, 10.146], [4.098, 6.416, 5.249], [4.003, 2.947, 11.293], [0.769, 2.7, 5.82], [5.456, 7.53, 14.016], [2.774, 8.664, 6.219], [2.64, 6.227, 7.382], [7.823, 1.603, 9.514], [5.498, 5.743, 5.881], [0.595, 4.521, 9.552], [1.29, 6.825, 5.293], [4.812, 10.078, 5.813], [5.031, 8.931, 10.07], [4.342, 4.394, 10.617], [10.276, 0.234, 16.193], [3.528, 0.502, 10.716], [6.309, 0.128, 6.007], [5.06, 5.32, 7.388], [5.135, 7.78, 12.427], [4.313, 6.465, 14.531], [3.427, 4.655, 9.303], [6.863, 2.955, 7.45], [2.055, 2.389, 6.776], [5.201, 1.906, 9.263], [3.666, 5.486, 11.604], [10.346, 6.828, 7.634], [1.585, 2.335, 8.334], [8.13, 5.674, 8.728], [2.377, 0.016, 15.74], [8.914, 1.427, 10.669], [5.973, 1.152, 11.754], [6.619, 6.899, 5.825], [0.924, 0.387, 15.094], [10.349, 2.07, 10.215], [6.549, 6.789, 10.418], [3.594, 10.123, 8.248], [2.75, 7.057, 5.988], [8.391, 4.787, 11.07], [5.924, 4.408, 10.22], [0.762, 9.895, 13.771], [6.418, 1.572, 5.248], [9.166, 7.465, 5.393], [9.345, 10.38, 10.932], [3.431, 10.082, 6.642], [10.021, 4.987, 5.882], [7.791, 7.989, 6.108], [2.642, 0.963, 6.278], [6.151, 4.342, 5.274], [6.517, 0.387, 7.592], [5.977, 8.134, 11.088], [7.347, 8.915, 11.439], [3.553, 9.612, 9.791], [4.811, 1.539, 10.809], [9.66, 3.036, 7.803], [7.248, 5.378, 10.105], [9.029, 7.041, 8.554], [10.364, 6.546, 6.023], [6.956, 3.012, 5.817], [6.589, 1.735, 8.478], [8.534, 3.008, 5.421], [9.867, 3.431, 6.228], [0.781, 1.874, 14.401], [0.265, 8.309, 13.704], [7.341, 9.453, 5.554], [5.96, 7.372, 23.746], [8.352, 9.121, 21.739], [3.152, 0.372, 23.694], [7.407, 5.19, 15.33], [5.631, 2.122, 21.935], [9.769, 0.368, 22.224], [5.959, 0.373, 23.746], [3.103, 9.123, 21.737], [8.412, 5.598, 19.604], [9.719, 5.428, 18.094], [2.083, 4.476, 14.196], [3.038, 2.309, 19.584], [0.202, 3.662, 18.241], [7.104, 9.121, 23.324], [7.034, 7.142, 19.598], [8.031, 2.334, 19.654], [4.518, 7.372, 22.22], [1.188, 1.828, 18.912], [2.93, 8.9, 19.594], [4.088, 2.034, 17.964], [6.711, 0.91, 19.342], [5.631, 5.621, 21.934], [3.102, 2.123, 21.737], [0.71, 0.369, 23.75], [3.102, 5.625, 21.737], [4.178, 8.987, 17.995], [8.4, 3.873, 23.698], [5.64, 7.354, 18.175], [1.855, 5.619, 23.324], [5.959, 3.873, 23.748], [0.38, 9.121, 21.936], [4.259, 5.874, 17.877], [7.105, 5.621, 23.325], [1.855, 2.12, 23.324], [10.175, 7.848, 15.108], [7.104, 2.121, 23.325], [0.71, 3.87, 23.752], [3.15, 3.872, 23.692], [6.989, 6.57, 16.868], [4.254, 3.86, 20.174], [8.352, 2.123, 21.74], [2.853, 5.995, 13.336], [5.462, 0.674, 16.148], [3.152, 7.372, 23.696], [9.768, 7.37, 22.225], [4.519, 3.873, 22.22], [1.41, 9.63, 18.606], [9.64, 3.836, 20.15], [6.669, 9.18, 18.064], [3.276, 5.642, 19.604], [0.38, 5.62, 21.938], [7.172, 4.054, 19.308], [2.017, 4.186, 19.006], [9.476, 7.44, 20.107], [0.379, 2.12, 21.939], [5.234, 0.316, 18.175], [6.932, 6.945, 14.25], [1.959, 7.133, 19.38], [0.712, 7.37, 23.749], [1.856, 9.119, 23.323], [9.768, 3.87, 22.225], [9.345, 0.298, 20.043], [8.401, 7.372, 23.699], [8.401, 0.37, 23.697], [4.438, 7.388, 20.097], [8.156, 8.964, 19.595], [4.519, 0.373, 22.221], [10.41, 0.363, 18.244], [5.63, 9.123, 21.934], [9.258, 9.128, 17.971], [8.352, 5.624, 21.739], [9.243, 2.185, 18.044], [3.966, 0.351, 19.98], [1.155, 3.665, 16.478], [4.129, 10.493, 15.104], [3.96, 1.124, 13.814], [3.755, 3.965, 16.421], [6.294, 2.15, 13.868], [0.43, 7.461, 17.568], [1.836, 1.727, 12.187], [0.362, 3.709, 14.803], [5.993, 3.957, 15.562], [8.529, 2.255, 12.021], [5.198, 8.928, 14.77], [7.94, 8.783, 15.89], [1.496, 7.379, 13.128], [9.279, 4.31, 15.462], [10.246, 4.028, 12.921], [1.477, 6.593, 9.979], [7.563, 4.215, 13.436]]}, "structure_after_r2SCAN": {"cell_angstrom": [10.5, 10.5, 29.0], "elements": "Si Si O O Si O Si O O O O O Si O O O Si O O O O Si O O Si O O O O O Si O O O O O O Si O O Si O O O Si O O O O O O Si O Si O O O Si O Si Si O Si Si Si Si Si O Si O Si O O O O Hf O Hf O O Hf O O Hf Hf Hf O Hf Hf O Hf O O O O O O O O Hf Hf O O O Hf Hf O Hf O O O O O Hf O O Hf Hf O O O Hf O O O O O Hf O O O Hf Hf O O O O Hf Hf Hf O O O O O O Ti O Sr Sr Sr Sr Ti O O O Sr O O O Sr O", "tags": "111011001010100101001111001110011000111011100111001000000111101000000110222122221111121121111222212122212212221121122211112111211122212211212121111111111111111111", "positions_angstrom": [[8.985, 8.852, 11.161], [8.838, 3.818, 12.378], [9.451, 7.782, 9.957], [8.092, 8.083, 7.715], [0.295, 3.116, 8.978], [9.712, 8.304, 12.474], [3.524, 4.917, 7.74], [3.116, 3.634, 6.796], [2.417, 8.664, 10.159], [4.098, 6.416, 5.249], [3.968, 2.935, 11.263], [0.769, 2.7, 5.82], [5.578, 7.616, 13.978], [2.774, 8.664, 6.219], [2.64, 6.227, 7.382], [7.836, 1.592, 9.502], [5.498, 5.743, 5.881], [0.61, 4.551, 9.495], [1.29, 6.825, 5.293], [4.812, 10.078, 5.813], [5.106, 8.899, 9.996], [4.338, 4.396, 10.636], [10.391, 0.274, 16.217], [3.594, 0.456, 10.738], [6.309, 0.128, 6.007], [5.06, 5.32, 7.388], [5.181, 7.87, 12.403], [4.373, 6.661, 14.553], [3.437, 4.686, 9.313], [6.863, 2.955, 7.45], [2.055, 2.389, 6.776], [5.211, 1.905, 9.271], [3.691, 5.472, 11.661], [10.346, 6.828, 7.634], [1.585, 2.335, 8.334], [8.13, 5.674, 8.728], [2.476, -0.048, 15.693], [8.941, 1.416, 10.641], [6.011, 1.222, 11.764], [6.619, 6.899, 5.825], [1.026, 0.421, 15.103], [10.36, 2.1, 10.197], [6.65, 6.775, 10.501], [3.594, 10.123, 8.248], [2.75, 7.057, 5.988], [8.443, 4.69, 11.037], [5.922, 4.427, 10.239], [0.776, 9.957, 13.758], [6.418, 1.572, 5.248], [9.166, 7.465, 5.393], [9.433, 10.378, 10.861], [3.431, 10.082, 6.642], [10.021, 4.987, 5.882], [7.791, 7.989, 6.108], [2.642, 0.963, 6.278], [6.151, 4.342, 5.274], [6.517, 0.387, 7.592], [6.044, 8.154, 11.062], [7.399, 8.977, 11.385], [3.618, 9.587, 9.784], [4.826, 1.553, 10.827], [9.66, 3.036, 7.803], [7.286, 5.348, 10.128], [9.029, 7.041, 8.554], [10.364, 6.546, 6.023], [6.956, 3.012, 5.817], [6.589, 1.735, 8.478], [8.534, 3.008, 5.421], [9.867, 3.431, 6.228], [0.951, 1.908, 14.41], [0.294, 8.368, 13.706], [7.341, 9.453, 5.554], [5.991, 7.306, 23.801], [8.383, 9.055, 21.794], [3.183, 0.305, 23.748], [7.485, 5.236, 15.281], [5.662, 2.056, 21.99], [9.8, 0.302, 22.279], [5.99, 0.306, 23.801], [3.134, 9.056, 21.792], [8.481, 5.522, 19.667], [9.769, 5.361, 18.134], [2.132, 4.688, 14.361], [3.065, 2.256, 19.649], [0.254, 3.597, 18.295], [7.134, 9.055, 23.378], [7.105, 7.046, 19.564], [8.091, 2.277, 19.704], [4.549, 7.306, 22.274], [1.208, 1.778, 19.003], [2.975, 8.831, 19.635], [4.079, 1.96, 18.014], [6.716, 0.929, 19.383], [5.662, 5.555, 21.989], [3.133, 2.057, 21.792], [0.741, 0.302, 23.804], [3.133, 5.559, 21.792], [4.214, 8.923, 18.018], [8.431, 3.806, 23.753], [5.68, 7.314, 18.189], [1.886, 5.553, 23.379], [5.99, 3.807, 23.803], [0.411, 9.054, 21.991], [4.331, 5.8, 17.92], [7.136, 5.555, 23.379], [1.886, 2.053, 23.379], [10.188, 7.909, 15.101], [7.135, 2.054, 23.38], [0.741, 3.804, 23.807], [3.181, 3.805, 23.747], [6.984, 6.629, 16.773], [4.291, 3.795, 20.227], [8.383, 2.056, 21.795], [2.929, 6.108, 13.385], [5.532, 0.68, 16.23], [3.183, 7.306, 23.75], [9.798, 7.303, 22.279], [4.55, 3.806, 22.275], [1.46, 9.58, 18.646], [9.705, 3.774, 20.197], [6.707, 9.156, 18.165], [3.344, 5.575, 19.65], [0.411, 5.553, 21.992], [7.234, 3.997, 19.36], [2.085, 4.129, 19.014], [9.531, 7.379, 20.15], [0.41, 2.054, 21.994], [5.259, 0.271, 18.253], [7.018, 6.928, 14.134], [2.024, 7.066, 19.391], [0.742, 7.303, 23.804], [1.887, 9.052, 23.378], [9.798, 3.803, 22.28], [9.376, 0.227, 20.078], [8.432, 7.306, 23.754], [8.432, 0.304, 23.752], [4.495, 7.329, 20.135], [8.227, 8.889, 19.641], [4.55, 0.307, 22.276], [10.462, 0.317, 18.287], [5.661, 9.056, 21.988], [9.304, 9.086, 17.992], [8.383, 5.557, 21.794], [9.283, 2.131, 18.075], [4.01, 0.28, 20.029], [1.189, 3.551, 16.51], [4.256, 10.504, 15.127], [4.102, 1.179, 13.885], [3.862, 3.871, 16.48], [6.428, 2.115, 13.921], [0.47, 7.409, 17.597], [1.734, 1.638, 12.114], [0.473, 3.774, 14.834], [6.079, 3.986, 15.526], [8.594, 2.188, 12.031], [5.496, 9.044, 14.72], [7.958, 8.833, 15.939], [1.554, 7.463, 13.149], [9.421, 4.486, 15.416], [10.369, 3.929, 12.869], [1.477, 6.593, 10.043], [7.693, 4.176, 13.438]]}, "run_times": ["melt and quench of 2 cells with the learned potential PET-MAD, 64 runs (162 atoms): 2,042 to 5,028 s each on 4 vCPUs (AMD EPYC, Intel Xeon).", "r²SCAN relaxation, 128 runs (162 atoms): 118 to 1,230 s each on 16 vCPUs (AMD EPYC, Intel Xeon).", "HSE06 single point, 4 runs (162 atoms): 370 to 527 s each on 16 vCPUs (AMD EPYC)."]}